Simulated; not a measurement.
{"formula": "CsCr3F9", "space_group": "P6/mmm", "property": "electric field gradients and quadrupole couplings", "method": {"name": "r²SCAN+U (U = 1 eV on Cr)", "program": "dft", "known_error": "In our tests on 74 crystals, none a known magnet or with a U, 83 quadrupole couplings lay typically 10% from the measured ones, but small ones can be far off, and in four salts with nearly degenerate d orbitals Fe's Mössbauer splittings were mostly 1.6 to 3 times too large."}, "notes": ["The gradients are for atoms at rest. Vzz is the tensor's principal value of largest size. A coupling is the size of eQVzz/h, for the isotope's tabulated quadrupole moment Q (Stone, IAEA, INDC(NDS)-0833, 2021). A site's number counts its element's sites in the structure's order.", "The gradients are those of the magnetic state, whose order, uneven filling of the orbitals or slight distortion can give a site a gradient or an asymmetry that the structure's symmetry forbids. Where it makes a site's atoms differ, the largest is given. An NQR line leaves out the hyperfine field of that order, which would split it.", "The remaining notes are on the crystal's structure and ground state.", "r²SCAN+U can choose the wrong magnetic order, or give one to a crystal that really has none."], "caution": "Some of these results are doubtful; see the notes after them.", "values": {"sites": {"Cs": {"Vzz_1e21_V_per_m2": 5.39, "asymmetry": 0.0, "isotope": "133Cs", "quadrupole_coupling_size_MHz": 0.447, "highest_NQR_line_MHz": 0.096}, "Cr": {"Vzz_1e21_V_per_m2": -4.84, "asymmetry": 0.19, "Vzz_axis": "along c (towards a neighbouring F)", "isotope": "53Cr", "quadrupole_coupling_size_MHz": 17.6, "highest_NQR_line_MHz": 8.83}, "F1": {"Vzz_1e21_V_per_m2": 13.1, "asymmetry": 0.06}, "F2": {"Vzz_1e21_V_per_m2": 10.4, "asymmetry": 0.38}}}, "structure": {"cell": {"a": 7.428, "c": 3.952}, "sites": [["Cs", "1a", 0, 0, 0], ["Cr", "3g", 0.5, 0, 0.5], ["F", "3f", 0.5, 0, 0], ["F", "6m", 0.2042, 0.4084, 0.5]], "relaxed_in": "r²SCAN+U (U = 1 eV on Cr)", "starting_structure": "a calculated one from the Alexandria database"}, "ground_state": {"method": "r²SCAN+U", "program": "dft", "energy_above_hull_meV_per_atom": 0, "magnetic_order": "ferromagnetic"}, "notes_on_the_results": {"notes": ["By Löwdin's projections, Cr's d orbitals hold 4.12 electrons, and dxy + dx²−y² − (dxz + dyz)/2 − dz² is −0.24, with z along the axis of Vzz. These counts move charge from anions to cations, so they compare only between sites with like neighbours, and to about 0.03 electron. A positive imbalance makes Vzz more positive, but uneven p orbitals, which aren't counted, often outweigh it.", "At Cs, F1 and F2, a coarser mesh of k-points may change the gradient by up to a quarter, or by 0.04 × 10²¹ V/m² where it is small.", "The remaining notes are on the crystal's structure and ground state.", "The electrons with a U may settle in several states, and this is the lowest that a search found in this cell.", "The ground state's Fermi level lies about 0.7 eV above a gap of about 1.5 eV, with 1 electron between them for every 13 atoms.", "The crystal comes out as a metal with its U, which suits insulators: a U favours moments, and an order of charges or orbitals that would open a gap can be missed."]}, "run_times": {"this_property": ["r²SCAN+U single point with electric field gradients, 2 runs (13 atoms, spin-polarised): 30 s (637 k-points) and 35 s (1,296 k-points) on 16 vCPUs (Intel Xeon).", "r²SCAN+U single point (13 atoms, 624 k-points, spin-polarised): 33 s on 16 vCPUs (Intel Xeon).", "Together these used 26 vCPU-minutes."]}}